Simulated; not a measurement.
{"formula": "Fe5CoGe6", "space_group": "P2/m", "property": "surface energy and work function", "of": {"face": "(0 1 0)", "terminations": ["Fe5CoGe2, with 4 Ge at 2.02 Å beneath it as cut", "4 Ge, with Fe5CoGe2 at 2.02 Å beneath it as cut"]}, "method": {"name": "r²SCAN on a slab", "program": "dft", "known_error": "In our r²SCAN tests on four faces of Fe and Ni, work functions were 0.25 to 1.0 eV too low, and Fe's mean surface energy matched measurement; other magnets' are untested."}, "notes": ["The surface stress is rough: in our test on one face of a metal, it went from 0.8 to 1.9 N/m with the mesh and the thickness.", "The moments are sizes, for each element's outermost atoms, however deep those lie. Each is within a sphere whose radius is about 0.4 of its atom's shortest bond, so a change in that bond at the face changes the value by that alone.", "The cut breaks 23.3 Fe–Ge (2.46 to 2.50 Å) and 4.7 Co–Ge (2.47 Å) bonds per nm², for the two new faces together.", "The slab's two sides differ, so its energy and stress are their means, and any pair of numbers is in the order of the terminations.", "The slab is bare and stoichiometric. A learned potential (PET-OMat) chose its cut and starting positions, from which r²SCAN relaxed it, with its middle held. A reconstruction may have been missed, and no other thickness was tried.", "The remaining notes are on the crystal's structure and ground state.", "r²SCAN puts the magnetic metals Cr, Fe and Co too low in energy beside many of their compounds, so one that has been made can seem unstable, most of all where that element is among its competing phases.", "r²SCAN can give a metal moments that are too large, or that the real one lacks, and can choose the wrong order."], "caution": "Some of these results are doubtful; see the notes after them.", "values": {"mean_surface_energy_J_per_m2": 1.14, "work_function_eV": [4.98, 4.91], "mean_tensile_surface_stress_averaged_over_directions_N_per_m": 2.5, "outer_atoms_move_out_from_slab_middle_A": [{"Fe": -0.01, "Co": -0.11, "Ge": 0.39}, {"Ge": {"least": 0.0, "greatest": 0.12}}], "moment_within_spheres_of_topmost_atoms_μB": [{"Fe": 2.62, "Co": 1.22}, {"Fe": {"least": 2.07, "greatest": 2.45}, "Co": 0.87}], "their_moment_within_spheres_in_the_crystal_μB": [{"Fe": {"least": 2.09, "greatest": 2.39}, "Co": 0.96}, {"Fe": {"least": 2.09, "greatest": 2.39}, "Co": 0.96}]}, "structure": {"cell": {"a": 5.025, "b": 4.044, "c": 8.543, "beta": 90.81}, "sites": [["Fe", "1a", 0, 0, 0], ["Fe", "1c", 0, 0, 0.5], ["Fe", "1d", 0.5, 0, 0], ["Fe", "2m", 0.2358, 0, 0.7513], ["Co", "1g", 0.5, 0, 0.5], ["Ge", "2m", 0.2597, 0, 0.2565], ["Ge", "2n", 0.2494, 0.5, 0.9143], ["Ge", "2n", 0.2529, 0.5, 0.5795]], "relaxed_in": "r²SCAN", "starting_structure": "a calculated one, made by putting other elements into a structure from the Materials Project or the Crystallography Open Database and relaxing it with the learned potential PET-OMat", "slab": {"atoms": 48, "thickness_A": 16.2, "surface_cell": {"a": 5.03, "b": 8.54, "gamma": 90.8}}}, "ground_state": {"method": "r²SCAN", "program": "dft", "energy_above_hull_meV_per_atom": 77, "magnetic_order": "antiferromagnetic"}, "notes_on_the_results": {"notes": ["Those differ slightly, which adds to the error of any difference between the runs, and can by itself fail a check.", "The slab was started in the crystal's magnetic order, and no other was tried, but the spins of some Co atoms near a face turned over.", "Another cut of this face gives 1.18 J/m², as the mean of its two sides."]}, "run_times": {"this_property": ["The learned potential PET-OMat, first guess at the structure, which DFT may not use (24 atoms): 8 s on 4 vCPUs (Intel Xeon).", "The learned potential PET-OMat, screening and relaxations of candidate slabs, 3 runs (at most 96 atoms): from 49 s (1 face) to 2.7 min (14 faces) on 16 vCPUs (Intel Xeon), summing to 4.6 min.", "r²SCAN relaxation in a fixed cell (48 atoms, 40 k-points, spin-polarised, cell with vacuum, 5 steps): 2.4 min on one H100 GPU.", "r²SCAN single point (48 atoms, 77 k-points, spin-polarised, cell with vacuum): 11 s on one H100 GPU.", "r²SCAN single point, 9 runs (spin-polarised): from 71 s (24 atoms, 693 k-points) to 5.8 min (72 atoms, 49 k-points, cell with vacuum) on 16 vCPUs, summing to 30 min.", "r²SCAN relaxation in a fixed cell, 6 runs (spin-polarised, cell with vacuum): from 2.7 min (48 atoms, 40 k-points, 5 steps) to 10 min (72 atoms, 25 k-points, 7 steps) on 16 vCPUs, summing to 40 min.", "Together these used 20 vCPU-hours and 2.5 min of an H100.", "These runs were for 7 cuts of its faces together."]}}